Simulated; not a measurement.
{"formula": "Ag5AuF6", "space_group": "C2/m", "property": "Seebeck coefficient against doping and temperature", "of": {"carriers": "electrons"}, "method": {"name": "Boltzmann equation at a constant relaxation time, on r²SCAN's bands with spin–orbit coupling", "program": "The DFT code and BoltzTraP2 26.3.1", "known_error": "In our tests on 18 doped crystals with gaps under 1 eV in r²SCAN, it missed 76 measured coefficients by 24 μV/K in the median, and nine in ten by under 100."}, "notes": ["BoltzTraP2 interpolated the bands from 281 k-points that symmetry leaves distinct, and misses further points near the edges by about 1 meV.", "Each mass is that of one parabolic band with as many electrons and the same conductivity or Seebeck coefficient. Those are of the electrons alone, and count the undoped crystal's own among them.", "The values without an axis are for grains of all orientations side by side. In so low a symmetry the axes are the conductivity's principal ones, which are found anew at each doping and temperature.", "While one sign of carrier conducts, the coefficient depends on how the relaxation time changes with energy, and not on its length. The second set of values has scattering in proportion to the density of states, which in doped crystals missed measurements by more, nearly always falling short, and sometimes had the wrong sign.", "The highest power factor is sought among the dopings of 10¹⁷ to 10²¹ per cm³ that give the coefficient the carriers' own sign, and leave the Fermi level within 0.5 eV of the gap.", "Doping only moves the Fermi level in the static crystal's bands, which is crude at 10²¹ per cm³. Phonon drag and polarons are left out, and whether the crystal can be so doped or so heated isn't calculated.", "The remaining notes are on the crystal's structure and ground state.", "r²SCAN puts Cu's and Ag's filled d levels too high, so such a compound's gap is typically 1 to 2 eV too narrow, and can close."], "caution": "Some of these results are doubtful; see the notes after them.", "structure": {"cell": {"a": 6.181, "b": 10.077, "c": 5.788, "beta": 95.71}, "sites": [["Ag", "2a", 0, 0, 0], ["Ag", "4g", 0, 0.3627, 0], ["Ag", "4h", 0, 0.2139, 0.5], ["Au", "2d", 0, 0.5, 0.5], ["F", "4i", 0.2139, 0, 0.6352], ["F", "8j", 0.1969, 0.1761, 0.194]], "relaxed_in": "r²SCAN", "starting_structure": "a calculated one from the Alexandria database"}, "values": {"net_doping_per_cm3": [1e+18, 1e+19, 1e+20, 1e+21], "seebeck_coefficient_microvolt_per_K": {"300 K": [-541, -344, -157, -35], "600 K": [-557, -423, -229, -68], "900 K": [-275, -376, -272, -96]}, "seebeck_coefficient_with_scattering_by_density_of_states_microvolt_per_K": {"300 K": [-504, -309, -132, -26], "600 K": [-573, -393, -202, -51], "900 K": [-438, -407, -244, -74]}, "seebeck_coefficient_by_axis_microvolt_per_K": {"best conducting": {"300 K": [-540, -343, -156, -35], "600 K": [-570, -422, -228, -67], "900 K": [-306, -388, -271, -95]}, "second": {"300 K": [-536, -339, -152, -34], "600 K": [-542, -418, -224, -68], "900 K": [-258, -367, -268, -99]}, "third": {"300 K": [-554, -356, -168, -38], "600 K": [-545, -436, -241, -72], "900 K": [-223, -356, -281, -97]}}, "conductivity_over_relaxation_time_1e18_per_ohm_m_s": {"300 K": [0.023, 0.23, 2.4, 27], "600 K": [0.028, 0.25, 2.5, 27], "900 K": [0.21, 0.35, 2.6, 27]}, "conductivity_over_relaxation_time_by_axis_1e18_per_ohm_m_s": {"best conducting": {"300 K": [0.037, 0.37, 3.8, 42], "600 K": [0.044, 0.39, 3.9, 42], "900 K": [0.32, 0.54, 4.0, 41]}, "second": {"300 K": [0.022, 0.22, 2.2, 23], "600 K": [0.026, 0.22, 2.2, 23], "900 K": [0.19, 0.31, 2.3, 23]}, "third": {"300 K": [0.011, 0.11, 1.2, 16], "600 K": [0.015, 0.13, 1.3, 16], "900 K": [0.12, 0.2, 1.4, 16]}}, "undoped_seebeck_coefficient_microvolt_per_K": {"600 K": -268, "900 K": -252}, "undoped_seebeck_coefficient_with_scattering_by_density_of_states_microvolt_per_K": {"600 K": -593, "900 K": -439}, "undoped_seebeck_coefficient_by_axis_microvolt_per_K": {"best conducting": {"600 K": -327, "900 K": -284}, "second": {"600 K": -212, "900 K": -234}, "third": {"600 K": -208, "900 K": -198}}, "undoped_conductivity_over_relaxation_time_1e18_per_ohm_m_s": {"600 K": 0.012, "900 K": 0.2}, "undoped_conductivity_over_relaxation_time_by_axis_1e18_per_ohm_m_s": {"best conducting": {"600 K": 0.017, "900 K": 0.3}, "second": {"600 K": 0.011, "900 K": 0.18}, "third": {"600 K": 0.0065, "900 K": 0.12}}, "undoped_carriers_of_each_sign_per_cm3": {"600 K": 3.4e+17, "900 K": 6.2e+18}, "fermi_level_above_the_conduction_band_bottom_eV": {"300 K": [-0.1, -0.04, 0.04, 0.29], "600 K": [-0.24, -0.13, 0.01, 0.28], "900 K": [-0.26, -0.21, -0.04, 0.27]}, "conductivity_mass_in_electron_masses": {"300 K": [1.2, 1.2, 1.2, 1.0], "600 K": [1.1, 1.1, 1.1, 1.1], "900 K": [1.1, 1.1, 1.1, 1.1]}, "seebeck_mass_in_electron_masses": {"300 K": [1.4, 1.4, 1.4, 1.2], "600 K": [1.4, 1.4, 1.3, 1.2], "900 K": [1.3, 1.3, 1.3, 1.1]}, "highest_power_factor_over_relaxation_time_1e10_W_per_m_K2_s": {"300 K": 6.0, "600 K": 16, "900 K": 27}, "doping_at_that_power_factor_per_cm3": {"300 K": 1e+20, "600 K": 3e+20, "900 K": 5e+20}, "seebeck_coefficient_at_that_power_factor_microvolt_per_K": {"300 K": -138, "600 K": -140, "900 K": -144}, "gap_of_these_bands_eV": 0.7}, "ground_state": {"method": "r²SCAN", "program": "dft", "energy_above_hull_meV_per_atom": 44, "magnetic_order": "none"}, "notes_on_the_results": {"notes": ["The undoped crystal's own electrons and holes change the coefficient by 10 μV/K or more up to 10¹⁸ per cm³ at 600 K and up to 10¹⁹ at 900 K, and the second set's often at heavier doping and lower temperature too. Those values hang on the gap, and on giving electrons and holes the same relaxation time. r²SCAN usually makes a gap too narrow. HSE06 gives these bands a gap of 1.76 eV.", "The bands have a gap of 0.70 eV, against a gap of 0.69 eV without spin–orbit coupling.", "Within 0.3 eV of their bottom, the conduction bands have minima at Γ (one valley).", "The undoped values hang on the gap, and the coefficient above all on the assumption that electrons and holes have the same relaxation time. At 300 K the gap is too wide for the sums to give them."]}, "run_times": {"this_property": ["r²SCAN+SOC single point with band energies, 2 runs (12 atoms, 5×5×5 k-mesh): 16 s (bands at 72 k-points) and 34 s (bands at 249 k-points) on 16 vCPUs (AMD EPYC).", "BoltzTraP2, band interpolation and Boltzmann transport (12 atoms, 9 bands, 281 irreducible k-points): 6 s on 4 vCPUs (AMD EPYC).", "BoltzTraP2, band interpolation and search for valleys (12 atoms, 9 bands, 281 irreducible k-points): 3 s on 4 vCPUs (AMD EPYC).", "Together these used 14 vCPU-minutes."]}}